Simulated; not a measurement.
{"formula": "MgHgSe2", "space_group": "R3m", "property": "quasiparticle band gap", "method": {"name": "G₀W₀ from r²SCAN, without phonons or spin–orbit coupling, but for the values that name the coupling", "program": "dft", "known_error": "In our tests on 16 semiconductors with heavy atoms, none an oxide, G₀W₀ from r²SCAN missed the measured band gap by 0.2 eV on average without spin–orbit coupling, and by 0.13 with it."}, "notes": ["For the gap with spin–orbit coupling, each band edge is moved as the coupling moves it in r²SCAN.", "The DFT code gives the quasiparticle levels, and our own scripts extrapolate them in plane waves and k-points and interpolate them onto a denser mesh of k-points."], "structure": {"cell": {"a": 4.284, "c": 20.745}, "sites": [["Mg", "3a", 0, 0, 0], ["Hg", "3a", 0, 0, 0.4967], ["Se", "3a", 0, 0, 0.3684], ["Se", "3a", 0, 0, 0.876]], "relaxed_in": "r²SCAN+rVV10", "starting_structure": "a calculated one from the Alexandria database"}, "values": {"band_gap_eV": 1.31, "gap_type": "direct", "valence_top_at": "Γ", "conduction_bottom_at": "Γ", "least_direct_gap_eV": 1.31, "numerical_error_eV": 0.07, "quasiparticle_weight_at_valence_top": 0.74, "quasiparticle_weight_at_conduction_bottom": 0.78, "gap_between_the_same_states_in_r²SCAN_eV": 0.67, "gap_between_the_same_states_with_bare_exchange_eV": 5.7, "band_gap_with_spin_orbit_eV": 1.22, "least_direct_gap_with_spin_orbit_eV": 1.22}, "ground_state": {"method": "r²SCAN+rVV10", "program": "dft", "energy_above_hull_meV_per_atom": 36, "band_gap_eV": 0.64, "band_gap_with_spin_orbit_eV": 0.55, "magnetic_order": "none"}, "notes_on_the_results": {"notes": ["G₀W₀ starts from r²SCAN without rVV10, whose gap on this structure is 0.67 eV.", "On 256 k-points, with the screening and the empty bands cut off at 100 eV, G₀W₀'s gap is an unconverged 1.14 eV. Extrapolating the mesh, from 108 and 256 points, changes that by +0.05 eV. Extrapolating the basis, by runs with harder PAW files and cutoffs of up to 400 eV on a coarser mesh, and by a remainder that is fitted to higher cutoffs in small cells, changes it by +0.11 eV. The numerical error is about ±0.07 eV, mostly from the basis."]}, "run_times": {"this_property": ["G₀W₀@r²SCAN quasiparticle energies with their ground state, 6 runs (4 atoms): from 6 s (4 k-points, 281 bands, 100 eV screening cutoff) to 44 s (4 k-points, 2,027 bands, 400 eV screening cutoff) on 4 vCPUs (AMD EPYC), summing to 2.1 min.", "G₀W₀@r²SCAN quasiparticle energies with their ground state (4 atoms, 256 k-points, 281 bands, 100 eV screening cutoff): 28 s on 16 vCPUs (AMD EPYC).", "r²SCAN+rVV10 single point with band energies, 2 runs (4 atoms, 242 k-points): 7 s (bands at 23 k-points) and 8 s (bands at 22 k-points) on 4 vCPUs (AMD EPYC).", "r²SCAN single point, 2 runs (4 atoms): 5 s (108 k-points) and 9 s (392 k-points) on 4 vCPUs (AMD EPYC).", "r²SCAN single point with band energies, 4 runs (4 atoms, 242 k-points): from 7 s (bands at 12 k-points) to 20 s (bands at 150 k-points) on 4 vCPUs (AMD EPYC), summing to 45 s.", "r²SCAN+SOC single point with band energies (4 atoms, 196 k-points, with a search for the band edges over many further k-points): 8 s on 16 vCPUs (AMD EPYC).", "Together these used 23 vCPU-minutes."]}}